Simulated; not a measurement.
{"formula": "Ti7V6", "space_group": "R-3m", "property": "magnetic moments under pressure", "method": {"name": "r²SCAN, from cells of slightly less and more volume with the shape and atoms relaxed, at 0 K", "program": "dft", "known_error": "In our tests of r²SCAN on three strongly magnetic metals, the net moment's fall with pressure was within 12% of the measured one in two of them, but three times too small in YFe₂, and in 29 crystals whose d ln m/d ln V was 1 or more, another meta-GGA found no magnetic order in half, and typically differed by a factor of two in the rest."}, "notes": ["The remaining notes are on the crystal's structure and ground state.", "r²SCAN can give a metal moments that are too large, or that the real one lacks, and can choose the wrong order."], "caution": "Some of these results are doubtful; see the notes after them.", "values": {"log_moment_slope_with_log_volume": 6.64, "hydrostatic_bulk_modulus_GPa": 121}, "structure": {"cell": {"a": 4.912, "c": 28.962}, "sites": [["Ti", "3a", 0, 0, 0], ["Ti", "6c", 0, 0, 0.1666], ["Ti", "6c", 0, 0, 0.3521], ["Ti", "6c", 0, 0, 0.4569], ["V", "18h", 0.1648, 0.8352, 0.7441]], "relaxed_in": "r²SCAN", "starting_structure": "a calculated one from the Open Quantum Materials Database"}, "ground_state": {"method": "r²SCAN", "program": "dft", "energy_above_hull_meV_per_atom": 152, "magnetic_order": "ferromagnetic"}, "notes_on_the_results": {"notes": ["With 2% less and more volume (steps of 0.02 in ln V), and the shape and atoms relaxed, in the same magnetic order, the pressure changes by +2.50 and −2.35 GPa, which is a bulk modulus of 121 GPa. Each 1% of volume changes a by 0.35% and c by 0.30%.", "The integral of the spin density's size, which is 0.36 μB per atom, changes by −14.35% when squeezed and by +12.22% when stretched, so d ln m/d ln V is 6.64. The net moment changes by −0.496 and +0.285 μB per formula unit.", "Its elastic constants didn't settle whether the structure is mechanically stable, and these results are for it with its symmetry kept."]}, "run_times": {"this_property": ["r²SCAN relaxation in a fixed cell, 7 runs (13 atoms, 500 k-points, spin-polarised): from 56 s (2 steps) to 1.9 min (5 steps) on 16 vCPUs (Intel Xeon), summing to 9.0 min."]}}